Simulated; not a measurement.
{"formula": "TlMnInBr4", "space_group": "P2_1/m", "property": "effective masses", "method": {"name": "r²SCAN+U+rVV10 without spin–orbit coupling or phonons, as the bare bands' conductivity masses, averaged over each edge's carriers at 300 K", "program": "The DFT code and BoltzTraP2 26.3.1", "known_error": "We have no test on magnets, whose masses depend strongly on the functional and the U."}, "notes": ["A carrier's mass is the harmonic mean over directions.", "The distance to the next band is the least at one k-point, among the states within 0.1 eV of the edge.", "Spin–orbit coupling on its heavy atoms can change the masses markedly.", "The moments are held in their order, which a real crystal may have lost at 300 K. Another order, even of nearly the same energy, can halve or double a heavy mass.", "These masses can depend strongly on the U, and with the same U two codes differed by a quarter in one of our tests. Real carriers in such a crystal may hop as small polarons, which are left out.", "The remaining notes are on the crystal's structure and ground state.", "In our tests on five chlorides and bromides, the gap in r²SCAN with a U was up to 1.5 eV too narrow.", "With spin–orbit coupling a gap in r²SCAN+U+rVV10 is usually too narrow, so it needn't be nearer the real one than the gap without.", "r²SCAN+U+rVV10 can choose the wrong magnetic order, or give one to a crystal that really has none."], "caution": "The crystal's structure or ground state is in some doubt; see the notes after the results.", "structure": {"cell": {"a": 7.143, "b": 7.34, "c": 9.249, "beta": 109.08}, "sites": [["Tl", "2e", 0.2057, 0.25, 0.042], ["Mn", "2e", 0.7846, 0.25, 0.2097], ["In", "2e", 0.2691, 0.25, 0.5693], ["Br", "2e", 0.5652, 0.25, 0.3696], ["Br", "2e", 0.6074, 0.25, 0.9283], ["Br", "4f", -0.0271, 0.0085, 0.7199]], "relaxed_in": "r²SCAN+U+rVV10 (U = 1.7 eV on Mn)", "starting_structure": "a calculated one from the Alexandria database"}, "values": {"electron_mass_mₑ": 0.57, "electron_masses_by_direction_mₑ": {"at 5° from c": 0.47, "along b": 0.54, "at 5° from the normal to the bc plane": 0.8}, "electron_density_of_states_mass_mₑ": 0.89, "effective_density_of_conduction_states_at_300_K_per_cm3": 2.1e+19, "distance_to_the_next_conduction_band_of_its_spin_eV": 0.07, "hole_mass_mₑ": 1.9, "hole_masses_by_direction_mₑ": {"at 5° from c": 1.3, "along b": 2.0, "at 5° from the normal to the bc plane": 3.0}, "hole_density_of_states_mass_mₑ": 2.3, "effective_density_of_valence_states_at_300_K_per_cm3": 8.6e+19, "distance_to_the_next_valence_band_of_its_spin_eV": 0.02}, "ground_state": {"method": "r²SCAN+U+rVV10", "program": "dft", "energy_above_hull_meV_per_atom": 64, "magnetic_order": "antiferromagnetic"}, "notes_on_the_results": {"notes": ["The magnetic cell is twice as large as the crystal's primitive cell. That folds the bands, so the next band can be the same one, brought from another wavevector.", "The remaining notes are on the crystal's structure and ground state.", "The ground state's band edges weren't searched for again with spin–orbit coupling, so its gap with that may be too wide."]}, "run_times": {"this_property": ["r²SCAN+U+rVV10 single point with band energies, 7 runs (28 atoms, 45 k-points, spin-polarised): from 40 s (bands at 31 k-points) to 3.8 min (bands at 320 k-points) on 16 vCPUs, summing to 15 min.", "BoltzTraP2, band interpolation and Boltzmann transport (28 atoms, 16 bands, 535 irreducible k-points): 16 s on 4 vCPUs (AMD EPYC).", "Together these used 4.1 vCPU-hours."]}}